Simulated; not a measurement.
{"formula": "Mo3Al8", "space_group": "C2/m", "property": "phonon spectrum", "method": {"name": "harmonic phonons by finite displacements in r²SCAN", "program": "The DFT code for the forces and phonopy 4.13 for the interpolation, with our own scripts for the force constants and sums", "known_error": "In our tests on crystals that r²SCAN makes metals without moments, the entropy at 298 K was typically 2% from the measured one and at worst 13% too low (13 crystals), the highest optical frequency at Γ, without any longitudinal shift, typically 4% and at worst 14% (14), and the zone's boundary wasn't tested."}, "notes": ["The force constants are from frozen waves at 6 distinct wavevectors, on a superlattice that is at least 7 Å across.", "The electrons are smeared by 0.15 eV, which weakens any anomaly that comes from the Fermi surface.", "On a superlattice under 10 Å across the displacements may be off by 5% or more, since it has few of the long waves on which they rest.", "The sums over the modes are given whether or not the crystal survives to each temperature, and leave out anharmonicity, thermal expansion and the electrons' part.", "The k-points can move a metal's low modes far: in our tests a denser mesh raised one by half in one metal, and made a large imaginary one real in another.", "An instability that the Fermi surface causes between the calculated wavevectors could be missed, as could a weak one to a uniform strain.", "The Debye temperature is that of a Debye spectrum with the same mean frequency, and can lie far from the usual one, which rests on the sound waves.", "The dispersion's lines are in the reciprocal axes of the conventional cell, and run from Γ up to the wave that doubles the primitive cell. A point with * is interpolated, which is least sure for the lowest branches, and can make a real mode imaginary. On a superlattice under 10 Å across, a low mode with * can be off by half or more, as one was in our test of HfVGe.", "Wavevectors q are in the reciprocal axes of the conventional cell."], "caution": "Some of these results are doubtful; see the notes after them.", "values": {"has_imaginary_modes": false, "highest_frequency_cm-1": 430, "optical_frequencies_at_gamma_cm-1": [136, 150, 153, 174, 177, 190, 191, 205, 215, 233, 244, 253, 257, 271, 287, 310, 317, 319, 324, 342, 343, 346, 366, 374, 376, 378, 384, 399, 404, 420], "frequencies_at_zone_boundary_cm-1": {"q = (0, 0, 1/2)": [77, 77, 82, 96, 116, 122, 178, 182, 185, 202, 211, 235, 244, 245, 248, 270, 286, 290, 303, 310, 322, 326, 340, 348, 353, 365, 375, 377, 378, 390, 403, 414, 418], "q = (1, 0, 0)": [142, 157, 159, 160, 169, 176, 185, 195, 198, 210, 217, 221, 228, 248, 248, 254, 268, 286, 306, 318, 321, 324, 329, 336, 352, 357, 363, 374, 377, 381, 390, 419, 423], "q = (1, 0, 1/2)": [146, 158, 160, 164, 169, 171, 182, 192, 196, 214, 220, 223, 226, 229, 248, 278, 283, 287, 295, 304, 306, 330, 333, 339, 352, 360, 361, 376, 377, 380, 389, 420, 423], "q = (1/2, 1/2, 0)": [152, 153, 164, 175, 180, 186, 190, 198, 202, 211, 211, 222, 228, 230, 241, 241, 265, 278, 287, 297, 301, 315, 316, 338, 348, 370, 374, 381, 390, 410, 419, 422, 424], "q = (1/2, 1/2, 1/2)": [154, 158, 162, 179, 180, 190, 193, 195, 197, 209, 217, 218, 226, 235, 240, 241, 248, 275, 294, 296, 314, 316, 326, 332, 340, 363, 372, 385, 395, 413, 417, 421, 424]}, "dispersion_cm-1": {"(ζ, 0, 0)": {"ζ = 0": [0, 0, 0, 136, 150, 153, 174, 177, 190, 191, 205, 215, 233, 244, 253, 257, 271, 287, 310, 317, 319, 324, 342, 343, 346, 366, 374, 376, 377, 384, 399, 404, 420], "ζ = 1/2*": [79, 89, 131, 138, 169, 176, 183, 184, 194, 203, 214, 229, 230, 237, 253, 254, 271, 284, 303, 313, 318, 326, 339, 345, 349, 359, 371, 373, 374, 387, 394, 410, 423], "ζ = 1": [142, 157, 159, 160, 169, 176, 185, 195, 198, 210, 217, 221, 228, 248, 248, 254, 268, 286, 306, 318, 321, 324, 329, 336, 352, 357, 363, 374, 377, 381, 390, 419, 423]}, "(0, ζ, 0)": {"ζ = 0": [0, 0, 0, 136, 150, 153, 174, 177, 190, 191, 205, 215, 233, 244, 253, 257, 271, 287, 310, 317, 319, 324, 342, 343, 346, 366, 374, 376, 377, 384, 399, 404, 420], "ζ = 1/2*": [150, 155, 165, 178, 183, 189, 194, 197, 203, 205, 206, 223, 231, 232, 234, 237, 266, 277, 291, 299, 306, 311, 315, 329, 352, 373, 377, 384, 386, 407, 413, 423, 430], "ζ = 1": [142, 157, 159, 160, 169, 176, 185, 195, 198, 210, 217, 221, 228, 248, 248, 254, 268, 286, 306, 318, 321, 324, 329, 336, 352, 357, 363, 374, 377, 381, 390, 419, 423]}, "(0, 0, ζ)": {"ζ = 0": [0, 0, 0, 136, 150, 153, 174, 177, 190, 191, 205, 215, 233, 244, 253, 257, 271, 287, 310, 317, 319, 324, 342, 343, 346, 366, 374, 376, 377, 384, 399, 404, 420], "ζ = 1/4*": [41, 43, 63, 113, 127, 165, 165, 183, 189, 192, 209, 226, 241, 244, 248, 264, 279, 287, 310, 310, 320, 325, 340, 347, 350, 366, 374, 375, 377, 390, 400, 404, 423], "ζ = 1/2": [77, 77, 82, 96, 116, 122, 178, 182, 185, 202, 211, 235, 244, 245, 248, 270, 286, 290, 303, 310, 322, 326, 340, 348, 353, 365, 375, 377, 378, 390, 403, 414, 418]}}, "density_of_states": {"bin_width_cm-1": 25, "percent_of_modes": [0, 0, 0, 1, 2, 4, 7, 13, 10, 10, 5, 7, 8, 8, 7, 10, 8, 1]}, "mean_frequency_cm-1": 274, "mean_frequency_by_element_cm-1": {"Mo": 206, "Al": 299}, "debye_temperature_of_the_mean_frequency_K": 525, "widest_gap_cm-1": 0, "zero_point_energy_meV_per_atom": 50.9, "vibrational_free_energy_meV_per_atom": {"50 K": 51, "100 K": 50, "200 K": 41, "298 K": 23, "600 K": -72, "1000 K": -255}, "vibrational_entropy_J_per_K_mol_atoms": {"50 K": 0.6, "100 K": 4.0, "200 K": 13.5, "298 K": 21.4, "600 K": 37.5, "1000 K": 49.9}, "isochoric_heat_capacity_J_per_K_mol_atoms": {"50 K": 1.9, "100 K": 8.9, "200 K": 18.1, "298 K": 21.4, "600 K": 24.0, "1000 K": 24.6}, "isochoric_specific_heat_at_298_K_J_per_g_K": 0.467, "mean_on_site_force_constant_N_per_m": {"Mo": 262, "Al": 154}, "rms_displacement_along_one_axis_at_298_K_Å": {"Mo": 0.051, "Al": 0.071}, "rms_displacement_along_one_axis_at_0_K_Å": {"Mo": 0.031, "Al": 0.049}, "rms_displacement_by_axis_at_298_K_Å": {"Mo": {"a": 0.052, "b": 0.051, "c": 0.052}, "Al": {"a": 0.072, "b": 0.069, "c": 0.069}}}, "structure": {"cell": {"a": 9.175, "b": 3.632, "c": 10.026, "beta": 100.91}, "sites": [["Mo", "2a", 0, 0, 0], ["Mo", "4i", 0.0947, 0, 0.6595], ["Al", "4i", 0.1865, 0, 0.2777], ["Al", "4i", 0.2724, 0, 0.9098], ["Al", "4i", 0.3681, 0, 0.5417], ["Al", "4i", 0.4603, 0, 0.1795]], "relaxed_in": "r²SCAN", "starting_structure": "a calculated one from the Materials Project"}, "ground_state": {"method": "r²SCAN", "program": "dft", "energy_above_hull_meV_per_atom": 0, "magnetic_order": "none"}, "notes_on_the_results": {"notes": ["The zone's boundary is listed only where a wave doubles the cell. The softest mode there has 61% of its kinetic energy on Mo and 39% on Al, and moves the atoms mostly along b. Mo moves furthest.", "The spectrum has no gap wider than 6 cm⁻¹.", "It's calculated as a metal, without LO–TO splitting, so if the real crystal has a gap, the top of each band of modes may be too low.", "The remaining notes are on the crystal's structure and ground state.", "The ground state's bands, in r²SCAN, touch or overlap only slightly, and that functional can close a real gap."]}, "run_times": {"this_property": ["r²SCAN single point, 97 runs: from 7 s (11 atoms, 384 k-points) to 55 s (22 atoms, 192 k-points) on 16 vCPUs, summing to 44 min.", "phonopy, phonon spectrum and thermal properties from given force constants (11 atoms): 1 s on 4 vCPUs (AMD EPYC).", "phonopy, phonon density of states from given force constants (11 atoms): 1 s on 4 vCPUs (AMD EPYC).", "phonopy, phonon dispersion from given force constants (11 atoms): 1 s on 4 vCPUs (AMD EPYC).", "Together these used 12 vCPU-hours."]}}